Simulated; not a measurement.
{"formula": "Sr2TeSe", "space_group": "P4/mmm", "property": "spin–orbit splittings at the band edges", "method": {"name": "r²SCAN with spin–orbit coupling", "program": "dft", "known_error": "In our tests on 11 semiconductors with no atom heavier than tellurium, r²SCAN's split-off energies were typically 5% under the measured ones (in Carrier and Wei, arXiv:cond-mat/0403409), while its gaps are usually too narrow, and its spin splittings have had only one test against measurement (Sakano et al., arXiv:1205.3005)."}, "notes": ["The bands, and so the gap, were made self-consistent with spin–orbit coupling, with no atom moved.", "The crystal has an inversion, which with time reversal keeps every level twofold, so no band's spins are split.", "The remaining notes are on the crystal's structure and ground state.", "The gap in r²SCAN+rVV10 is typically 20 to 30% too narrow, by our tests.", "With spin–orbit coupling a gap in r²SCAN+rVV10 is usually too narrow, so it needn't be nearer the real one than the gap without."], "caution": "The crystal's structure or ground state is in some doubt; see the notes after the results.", "structure": {"cell": {"a": 4.575, "c": 6.471}, "sites": [["Sr", "1a", 0, 0, 0], ["Sr", "1d", 0.5, 0.5, 0.5], ["Te", "1b", 0, 0, 0.5], ["Se", "1c", 0.5, 0.5, 0]], "relaxed_in": "r²SCAN+rVV10", "starting_structure": "a calculated one from the Alexandria database"}, "values": {"r²SCAN_gap_without_the_coupling_eV": 2.3, "r²SCAN_gap_with_the_coupling_eV": 2.08, "valence_top_at": "Γ", "conduction_bottom_at": "Γ", "valence_spin_splitting_meV": 0, "valence_spin_splitting_coefficient_α_eV_Å": 0, "conduction_spin_splitting_meV": 0, "conduction_spin_splitting_coefficient_α_eV_Å": 0}, "ground_state": {"method": "r²SCAN+rVV10", "program": "dft", "energy_above_hull_meV_per_atom": 43, "magnetic_order": "none"}, "notes_on_the_results": {"notes": ["Without the coupling, the valence edge at Γ has three levels within 22 meV. With it, the second pair of levels there lies 38 meV lower than the first, and the third 652 meV lower. The closest fit to one threefold level has a split-off energy of 633 meV. That doesn't count as a value, since without the coupling another level lies 677 meV lower, and the coupling here may be strong enough to mingle the two.", "Without the coupling, the conduction edge isn't a threefold level that lies clear of the other bands, so it gets no split-off energy.", "The remaining notes are on the crystal's structure and ground state.", "Another structure of this formula, one from Alexandria in space group R-3m, lies 26 meV per atom below the crystal."]}, "run_times": {"this_property": ["r²SCAN single point, 2 runs (4 atoms): 4 s (64 k-points) and 6 s (256 k-points) on 4 vCPUs (AMD EPYC).", "r²SCAN single point with band energies, 3 runs (4 atoms, 64 k-points): from 4 s (bands at 13 k-points) to 6 s (bands at 66 k-points) on 4 vCPUs (AMD EPYC), summing to 15 s.", "r²SCAN+SOC single point with band energies (4 atoms, 64 k-points, with a search for the band edges over many further k-points): 7 s on 16 vCPUs (AMD EPYC).", "Together these used 3.5 vCPU-minutes."]}}